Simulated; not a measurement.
{"formula": "Ag2InBSe4", "space_group": "I-4", "property": "large polarons", "method": {"name": "r²SCAN, by Fröhlich's model and Feynman's solution of it, from the band masses, the Born charges and the vibrations at Γ", "program": "dft", "known_error": "In our tests on six simple semiconductors and halides, the electrons' coupling lay within 20% of the value that follows from measurements in five (listed by Devreese, arXiv:cond-mat/0004497) and was half of it in CuCl (whose measured phonon we took from memory), and holes, edges of d or f bands and compounds of Pb, Bi or Po weren't tested."}, "notes": ["Spin–orbit coupling is left out. Where an edge is made of the levels of In or Se, other than s levels, it can change that carrier's mass severalfold, and the other values change with the mass.", "Masses are in electron masses, at the polar phonons' energy from each band edge, and α is the Fröhlich coupling. The model leaves out short-range forces, which can trap a carrier whatever its α.", "Here k is in the reciprocal vectors of the cell that is given.", "The remaining notes are on the crystal's structure and ground state.", "r²SCAN puts Cu's and Ag's filled d levels too high, so such a compound's gap is typically 0.6 to 1.1 eV too narrow, and can close."], "caution": "Some of these results are doubtful; see the notes after them.", "structure": {"cell": {"a": 5.929, "c": 10.691}, "sites": [["Ag", "2a", 0, 0, 0], ["Ag", "2c", 0, 0.5, 0.25], ["In", "2b", 0, 0, 0.5], ["B", "2d", 0, 0.5, 0.75], ["Se", "8g", 0.2073, 0.2938, 0.8573]], "relaxed_in": "r²SCAN", "starting_structure": "a calculated one, made by putting other elements into a structure from the Materials Project or the Crystallography Open Database and relaxing it with the learned potential PET-OMat"}, "values": {"electron_frohlich_coupling": 0.299, "electron_polaron_binding_meV": 6.6, "electron_polaron_mass_m_e": 0.12, "hole_frohlich_coupling": 0.744, "hole_polaron_binding_meV": 17, "hole_polaron_mass_m_e": 0.79, "mean_longitudinal_polar_phonon_meV": 22}, "ground_state": {"method": "r²SCAN", "program": "dft", "energy_above_hull_meV_per_atom": 32, "magnetic_order": "none"}, "notes_on_the_results": {"notes": ["ε∞ is 8.19 and ε₀ is 11.3, and 1/ε∞ − 1/ε₀, as a mean over directions, is 0.0335. The longitudinal polar modes that screen most lie between 16 and 67 meV. One mean stands for them only roughly.", "Electrons, at Γ: the conductivity mass is 0.12, and α uses ⟨√m⟩² = 0.12. Summed over the polar modes, α is 0.30, and with a mean phonon of 22 meV the length √(ħ/2mω) is 38.8 Å. The polaron is bound by 6.6 meV, and its mass is 0.12.", "Holes, at a point near k = (0.55, 0, 0): the conductivity mass is 0.69, and α uses ⟨√m⟩² = 0.72. Summed over the polar modes, α is 0.74, and with a mean phonon of 22 meV the length √(ħ/2mω) is 15.5 Å. The polaron is bound by 16.6 meV, and its mass is 0.79.", "The lowest vibration at Γ, at 19 cm⁻¹, is too near zero to tell whether the crystal would distort.", "With so narrow a calculated gap, ε∞ and a light band's mass can be far off, and the polarons' values with them."]}, "run_times": {"this_property": ["r²SCAN DFPT Γ-point phonons, permittivity and Born charges with their ground state (8 atoms, 128 k-points, 432-point k-mesh for the density and further k-points of its own for the field's response): 98 s on 16 vCPUs (AMD EPYC).", "r²SCAN single point with band energies, 4 runs (8 atoms, 128 k-points): from 13 s (bands at 1 k-point) to 18 s (bands at 15 k-points) on 4 vCPUs (AMD EPYC), summing to 64 s.", "r²SCAN single point with band energies (8 atoms, 128 k-points, bands at 197 k-points): 18 s on 16 vCPUs (AMD EPYC).", "Together these used 35 vCPU-minutes."]}}